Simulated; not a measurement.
{"formula": "Rb2TiPoSe2", "space_group": "C2/m", "property": "Bader charges", "method": {"name": "r²SCAN+rVV10, with Bader's analysis of the density", "program": "our DFT code", "known_error": "In our tests on over 100 crystals, our DFT code's and VASP's mean charges of an element differed by 0.01 e in the median, and by about 0.3 e at most, in perchlorates, where our DFT code's match a calculation with all the electrons."}, "notes": ["A Bader charge is not an oxidation state: in a salt it's usually smaller, and in an alloy it also counts how the atoms share the space.", "Our own script averages the atoms' charges, and gives any maximum of the density on a bond between two like atoms of a non-metal or metalloid to those atoms.", "The values leave out spin–orbit coupling.", "The remaining notes are on the crystal's structure and ground state.", "Nearly all the compounds of Po from which the hull is built are copies of like elements' compounds, so a missing competing phase is likelier than usual.", "The ground state's two gaps alone don't show whether spin–orbit coupling has inverted the bands.", "Without spin–orbit coupling, the gap in r²SCAN+rVV10 of a compound of Pb, Bi or Po can be far wider than the real one, as it is in PbTe and Bi₂Te₃.", "With spin–orbit coupling a gap in r²SCAN+rVV10 is usually too narrow, unless the bands are inverted, so it needn't be nearer the real one than the gap without."], "values": {"mean_charges_e": {"Rb": 0.81, "Ti": 1.59, "Po": -0.98, "Se": -1.11}, "mean_basin_volumes_Å3": {"Rb": 30.6, "Ti": 11.9, "Po": 59.5, "Se": 45.2}}, "structure": {"cell": {"a": 14.235, "b": 7.315, "c": 10.369, "beta": 124.34}, "sites": [["Rb", "4i", 0.0751, 0, 0.3589], ["Rb", "4i", 0.2869, 0, 0.1553], ["Ti", "4i", 0.3837, 0, 0.8244], ["Po", "4i", 0.3891, 0, 0.5743], ["Se", "4g", 0, 0.2487, 0], ["Se", "4i", 0.2006, 0, 0.7677]], "relaxed_in": "r²SCAN+rVV10", "starting_structure": "a guess, made by putting other elements into another crystal's structure, with its cell estimated from like compounds, by learned potentials and a fit to DFT's volumes"}, "ground_state": {"method": "r²SCAN+rVV10", "program": "our DFT code", "energy_above_hull_meV_per_atom": 21, "magnetic_order": "none"}, "notes_on_the_results": {"notes": ["The remaining notes are on the crystal's structure and ground state.", "The crystal's relaxation began in space group P-1 with 12 atoms in the primitive cell, and ended within 0.03 Å of the higher symmetry of space group C2/m."]}, "run_times": {"this_property": ["Our DFT code, r²SCAN+rVV10 single point with Bader charges (12 atoms, 100 k-points): 39 s on 16 vCPUs (Intel Xeon)."]}}